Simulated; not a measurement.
{"formula": "CaB2C2", "space_group": "I4/mcm", "property": "point defect", "of": {"defect": "Li on Ca's site"}, "method": {"name": "DD-RSH-CAM supercell at one k-point, with the atoms held where r²SCAN left them after a search in PBEsol, and corrected for its size", "program": "VASP 6.6.1, with our DFT code for the band gap and the permittivities, and pydefect 0.10.1 for the correction", "known_error": "Four deep acceptors' levels were 0.4 to 1.2 eV deeper than measured."}, "notes": ["Charges from +1 to −1 were calculated, in a supercell of 80 atoms whose images lie 10.6 Å apart. There, at one mean-value k-point, away from Γ, VASP relaxed six defect structures with PBEsol, and then, with r²SCAN, the best at each charge that the defect held. A relaxation stops, often at its first step in the second functional, once it is predicted to gain under 4 meV more in the first or 8 meV in the second, and that gain is counted. One that runs out of steps may have up to 50 meV left. The size correction (after Kumagai and Oba) uses a static permittivity of 16 to 20 by axis.", "Only the nearest neighbours are listed, so longer bonds may be left out.", "A shallow level's depth isn't the hybrid's own, since the model takes its mass and permittivity from the study in r²SCAN."], "caution": "Some of these results are doubtful; see the notes after them.", "values": {"host_band_gap_eV": 0.94, "stable_charges": [0, -1], "transition_levels": [{"charges": "0/-1", "above_valence_band_eV": 0.02, "below_conduction_band_eV": 0.92, "kind": "shallow acceptor"}]}, "structure": {"cell": {"a": 5.346, "c": 7.391}, "sites": [["Ca", "4a", 0, 0, 0.25], ["B", "8h", 0.1385, 0.6385, 0], ["C", "8h", 0.3404, 0.8404, 0]], "relaxed_in": "r²SCAN", "starting_structure": "a calculated one from the Materials Project"}, "ground_state": {"method": "r²SCAN", "program": "our DFT code", "energy_above_hull_meV_per_atom": 0, "magnetic_order": "none"}, "notes_on_the_results": {"notes": ["VASP then ran DD-RSH-CAM on two of the defect's structures and on the perfect cell, with the atoms held. Those are the states that were stable in r²SCAN or might become so, and the hybrid hasn't tested any other charge. The valence-band top is the perfect cell's highest level, moved by r²SCAN's step from its k-point to the true top, and the gap of 0.9 eV is DD-RSH-CAM's by our DFT code. DD-RSH-CAM's share of exact exchange falls from 100% at short range to 8% at long range, which is the inverse of the crystal's electronic permittivity, and is half way between at 0.4 Å.", "As the Fermi level rises through the gap, the defect's charge goes from 0 to −1. (0/−1) is shallow: no deeper state of its hole was found, and a hydrogen-like model with a calculated band mass of 0.53 free-electron masses binds it by roughly 0.021 eV. No positive state was found to be stable in the gap.", "Counting from the valence-band top, the study from r²SCAN's energies, in HSE06's gap of 1.0 eV, has (0/−1) shallow, about 0.021 eV from the valence-band top by a hydrogen-like model.", "At a charge of −1, it has 8 C at 2.72 to 2.79 Å and 8 B at 2.73 to 2.80 Å, where Ca had 8 C at 2.73 Å and 8 B at 2.77 Å.", "In DD-RSH-CAM some of the charge is in a band at a charge of 0, so that state is left out.", "These further numbers aren't settled. A state at a charge of 0 isn't counted, since some of the charge is in a band. If it is counted, then by DD-RSH-CAM's own states, at 0 and −1, (0/−1) lies 0.09 eV above the valence-band top. The energy of so spread a hole depends on the cell. At its one k-point, the perfect crystal's highest filled level lies 0.26 eV below the valence-band top, and the hole gains up to 0.16 eV by exchange with itself.", "The remaining notes are on the crystal's structure and ground state.", "At its size, the gap in r²SCAN is typically 20 to 40% too narrow, by our tests, and can be under half the real one."]}, "run_times": {"this_property": ["Our DFT code, r²SCAN DFPT permittivity and Born charges with their ground state (10 atoms, 192 k-points, 9×9×9 k-mesh for the density and further k-points of its own for the field's response): 20 s on 16 vCPUs (AMD EPYC).", "Our DFT code, RPA@r²SCAN dielectric matrix at one q-point with its ground state (10 atoms, 4 k-points, 948 empty bands, 150 eV screening cutoff): 11 s on 16 vCPUs (AMD EPYC).", "Our DFT code, DD-RSH-CAM single point (10 atoms, 5×5×5 k-mesh): 14 s on 16 vCPUs (AMD EPYC).", "Our DFT code, DD-RSH-CAM's screened stand-in single point with band energies (10 atoms, 5×5×5 k-mesh, bands at 6 k-points): 55 s on 16 vCPUs (AMD EPYC).", "Our DFT code, r²SCAN single point (10 atoms, 5×5×5 k-mesh): 6 s on 4 vCPUs (AMD EPYC).", "Our DFT code, HSE06 single point with band energies (10 atoms, 5×5×5 k-mesh, bands at 6 k-points): 40 s on 16 vCPUs (AMD EPYC).", "Our DFT code, r²SCAN single point with band energies (10 atoms, 6×6×6 k-mesh, bands at 4 k-points): 8 s on 4 vCPUs (AMD EPYC).", "Our DFT code, r²SCAN DFPT Γ-point phonons, permittivity and Born charges with their ground state (10 atoms, 192 k-points, 9×9×9 k-mesh for the density and further k-points of its own for the field's response): 22 s on 16 vCPUs (AMD EPYC).", "pydefect, finite-size charge corrections, 6 runs: 2 s each on 4 vCPUs (AMD EPYC), summing to 12 s.", "Its runs, timed or not, include those on the perfect crystal, and the semilocal search for the defect's structures."]}}